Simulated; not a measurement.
{"material": "amorphous SiO₂/largely crystalline HfO₂ with an oxide layer of 50% Sn and 50% Ti, at 10.9×10¹⁴ cations/cm²", "family": "thinner and thicker dipole layers between amorphous silica and largely crystalline hafnia", "design": {"dopant": "Ti", "codopant": "Sn", "share": 50, "cations": 12}, "added_cations_1e14_per_cm2": {"Sn": 5.44, "Ti": 5.44}, "method": "Learned potentials made this structure. NEP89 quenched the two films, and PET-MAD relaxed them, and then, with every mass set to 25 u, melted the middle of the stack at 5000 K, held it at 3200 K for 4.5 ps, cooled it to 1400 K in 9 ps and then to 100 K, and relaxed it. r²SCAN in our DFT code at 500 eV (PAW, Γ point, dipole correction) then relaxed it for up to 12 steps, towards 0.12 eV/Å. Atoms tagged 0 stayed where the potentials put them, and those tagged 2 moved as one body. The undoped stacks' and crystalline oxides' values were calculated beforehand in our DFT code, with the same PAW files. A threshold shift is the vacuum step of a blank, which is the same stack with a layer of HfO₂, less this stack's. The blank's layer has as many cations as this one. What HSE06 adds to the blank is taken from a blank with eight. No cell was tested for whether bonds still join the silica to the hafnia.", "check_against_measurements": {"summary": "At these doses this method failed its check, on La, Al and Y. With 4 cations their shifts from the blank were 0.165 V off (root mean square), where predicting no shift gives 0.166, and with 12 they were 0.37 V off, against 0.29. From the stack with no layer, which wasn't the check's zero, they were 0.05 and 0.20 V off. At both doses the three came out in the measured order, and differences between them were 0.04 and 0.31 V off, against 0.26 and 0.47 for predicting none. The measured values were interpolated or scaled from other doses. The other elements, and the gap, thickness and energy, are unchecked.", "properties": {}}, "limits": "There is no silicon channel, gate metal or fixed charge, and the layer was put at the interface by hand. The potentials have no explicit long-range electrostatics. PET-MAD's energies favour large dipoles more than r²SCAN's do, so it probably exaggerates differences between layers. The slab's free faces can set its gap. The melt's height is fixed by an assumed volume for each oxide, which the added thickness mostly repeats.", "zero_of_the_shifts": "The blank only adds HfO₂ to HfO₂, which should shift nothing, yet its vacuum step lies 0.41 ± 0.05 V from that of the stack with no layer, for an unknown cause. So the zero of these shifts is unsure by about that much, and those from the blank were mostly more negative than the measured ones. This layer's mean shift is negative from the blank and positive from the stack with no layer, so the calculation doesn't show which way it moves a threshold.", "cells": 120, "threshold_shift_V": {"mean": -0.137, "standard_error": 0.065}, "added_thickness_angstrom": {"mean": 3.875, "standard_error": 0.02}, "slab_gap_r2SCAN_plus_HSE06_opening_eV": {"mean": 3.786, "standard_error": 0.057}, "energy_per_cation_from_crystalline_oxide_eV": {"mean": 0.447, "standard_error": 0.022}, "single_cells_shifts_V": [-0.26, -0.15, -0.44, 1.03, -0.16, -0.62, -0.36, -0.46, 1.76, -1.26, 0.53, 1.15, -0.94, 0.13, -0.57, -0.53, -0.03, -0.27, -0.38, 1.03, 0.95, -0.61, -0.87, 0.23, -0.68, 0.48, -0.2, 0.04, 0.86, -0.24, 0.27, -0.33, -0.18, -0.14, -0.42, -1.79, 0.12, 0.56, 0.75, -1.1, -0.18, -0.94, 1.02, -0.16, 0.0, -0.13, 0.93, -0.1, -0.41, 0.37, -2.43, 0.12, 0.59, -0.02, 0.46, -0.79, 0.28, 0.79, -0.11, -0.17, -0.35, -1.12, 0.88, -0.46, -0.13, 0.01, -0.09, 0.15, -0.41, -1.28, -0.52, 0.62, 0.51, -0.13, 0.09, 0.56, 0.33, 0.44, -0.27, -0.23, 0.48, -0.4, 0.53, 0.3, 0.67, -1.19, -1.59, -0.35, -0.41, -1.93, 0.36, -0.56, -1.31, 0.53, -1.01, -1.84, 0.99, -1.01, -0.91, 0.74, -0.63, -0.46, 0.36, -0.48, 0.0, 0.14, -0.8, -0.34, 0.12, 1.54, -0.45, -0.15, -0.6, -0.54, 0.12, -0.41, 0.11, -0.96, -0.24, 0.6], "report": "Means over 120 cells, each ± its standard error. Learned potentials melted, quenched and relaxed them, and r²SCAN relaxed their middles further.\nLeft out: 7 because the gap was under 0.2 eV; 1 because an atom of the melt reached an outer face.\nThreshold shift from the blank: −0.14 ± 0.07 V. Single cells scatter by 0.72 V, with quartiles of −0.49, −0.16 and +0.36 V.\nThat is a dipole of −0.03 ± 0.02 D for each added cation, counted positive where the hafnia's side is positive.\nFrom the stack with no layer, the shift would be +0.29 ± 0.08 V. At this dose that zero came nearer the measurements, on the three elements that were compared. The two zeros give opposite signs here.\nFormal ionic charges on the same atoms, with no electronic screening, would give −0.69 ± 0.36 V from the blank.\nIn 4 of the cells, HSE06 at fixed atoms moves the shift by −0.06 ± 0.00 V. That isn't included.\nNo measured shift was compared for Sn.\nMeasured with Ti alone, in other stacks: about +0.25 V for 1 nm of its oxide (Maeng et al., Applied Physics Letters 96, 082905, 2010).\nSn: effective coordination number 5.0, with Sn–O bonds of 2.03 Å. Of its oxygens, 28% also bind Si and 47% Hf. Its depths have a standard deviation of 2.3 Å.\nTi: effective coordination number 4.4, with Ti–O bonds of 1.87 Å. Of its oxygens, 23% also bind Si and 49% Hf. Its depths have a standard deviation of 2.1 Å.\nAgainst the stack with no layer, Si–O–Si bridges change by −2.3 ± 0.2 a cell, and oxygens on just one Si by +4.7 ± 0.4. Against the blank, whose HfO₂ itself opens about two bridges, they change by +0.1 ± 0.2 and −0.1 ± 0.4.\nCells with an O–O bond: 2.\nThickness added to the stack with no layer: +3.87 ± 0.02 Å. The melt was held 3.86 Å taller, by an assumed 35.4 Å³ for each added cation with its oxygen, so this thickness mostly repeats an input.\nGap of the whole slab: 3.79 ± 0.06 eV, against 5.09 in the blank. It is r²SCAN's mean of 2.68 eV, plus the 1.10 eV that HSE06 adds in 4 of the cells.\nIn r²SCAN the highest filled state lies 95% on O, with 33% in the two unmelted outer layers. In r²SCAN the lowest empty state lies 41% on Ti, 36% on O, 19% on Sn, with 1% in the two unmelted outer layers. A state's shares are as our DFT code divides it among the atoms, and another division would give other shares.\nEnergy to take in a cation from SnO₂ (space group 136, relaxed in r²SCAN in VASP) and TiO₂ (space group 136, relaxed in r²SCAN in VASP): +0.45 ± 0.02 eV. It includes what the fast quench leaves in the glass.\nThe blank's layer has as many cations as this one. What HSE06 adds to the blank is taken from a blank with eight. No cell was tested for whether bonds still join the silica to the hafnia.\nr²SCAN's root mean square force on the melted atoms was 0.21 eV/Å before it relaxed them. The largest force left in a cell has a median of 0.11 eV/Å, and is at most 1.57.", "run_times": ["melt and quench of 2 cells with the learned potential PET-MAD, 64 runs (180 atoms): 2,502 to 6,397 s each on 4 vCPUs (AMD EPYC, Intel Xeon).", "r²SCAN relaxation in our DFT code, 127 runs (180 atoms): 124 to 801 s each on 16 vCPUs (AMD EPYC, Intel Xeon).", "HSE06 single point in our DFT code, 4 runs (180 atoms): 538 to 1,555 s each on 16 vCPUs (AMD EPYC, Intel Xeon)."]}